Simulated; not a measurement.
{"what": "The least recoil energy that knocks Si(NH₂)₂ off a surface, as in sputtering and in the ion step of plasma atomic layer etching", "surface": "a rearranged form of amorphous Si₃N₄ with NH₂ and NH, then modified (added HF: 2 in the cell, or 1.7 per nm²)", "kick": "It's given to the group Si(NH₂)₂, led by its Si, along the outward normal. All its atoms get the same velocity, whereas a real collision usually hits one. Of a recoil of the Si alone, only 47% would be the motion of the group as a whole, so its threshold could be quite different.", "series": "Other records change the material, its ending, the modifier, its coverage, the kicked atoms or the angle.", "method": "Born–Oppenheimer molecular dynamics in plane-wave PAW DFT, with r²SCAN in VASP, a cutoff of 400 eV and no dipole correction. It has Γ alone, Gaussian smearing of 0.08 eV, whose free energy it follows, and the PAW files F, H, N and Si.", "search": "The kicked atoms are given one common velocity, and the rest start still, at 0 K. Velocity Verlet moves them on VASP's forces, with no thermostat and a time step that keeps each move under about 0.1 Å. As bonds stretch, the electrons are solved again from spin-polarised starts, and a lower state is taken. A trial near the threshold then goes back to about where that state became the lower. The energy that it still gains is added to the outward motion of the kicked atoms and their ligands. A trial ends once the leading atom has turned back, or has come clear, with whatever it carries, by 2.5 Å more than the covalent radii's sum and at least 4 Å, or by 0.8 Å less once it's over the whole slab and pulled by under 0.2 eV/Å. One that does neither in 1.6 ps or 700 steps, or that nears the slab's next image, counts as not leaving. One that is clear counts as leaving if it has energy to spare. That is its kinetic energy along the normal, less the binding that remains and the numerical drift of the total energy, of which a hot molecule, or one with atoms that weren't kicked, is charged only its rise's share. The binding comes from the slab and the fragment calculated apart, each neutral and as it stands. Kicks are tried until one that takes it off and one that doesn't lie within 6%. That assumes that a stronger kick never does less, which can fail where the atom runs into others or can take them with it. Where that seemed likely, a weaker kick was tried too.", "limits": "This is one site and one direction, and counts only the first flight. What leaves is taken to be neutral, and the electrons stay in their lowest state that was found. Their total spin is free to change, which a real flight may be too quick for, and would then cost more. There are no vibrations, which would spread the threshold, and no spin–orbit coupling, which would lower it for a heavy open-shell atom. It isn't the ion energy at which sputtering begins, since an ion passes on only part of its energy, and that has to be turned outwards.", "check_against_measurements": "Three thresholds in r²SCAN were checked against electron-beam damage. A threshold's largest part is the energy to free an atom, which was checked by 24 elements' cohesive energies, without zero-point or spin–orbit terms. In r²SCAN those are a mean of 0.36 eV (6%) off, and the differences between elements 0.51 eV (25%), of which 94% have the right sign. The three thresholds meet the marks that were set beforehand, and those differences miss theirs, of 20%. Neither check has a surface of this sort, so it's unchecked.", "slab": "F₂H₃₀N₄₆Si₃₁, over 116 Å². The slab was cut from a glass that learned NEP potentials quenched from the melt, and that r²SCAN+rVV10 relaxed to zero stress. Its lower part is held, and the cut bonds there are capped with H. The learned PET-MAD-S 1.6 annealed both the glass and the slab's top, and r²SCAN+rVV10 then chose among several forms. This is one patch of 1.2 nm² of one glass, whose sites differ from each other and from other patches'. Its top has tetrahedra that share an edge, which may be unusually reactive. All that, and any count in its name, describes the surface as it was first made. A further search with nothing added, on learned potentials and then in DFT, found a rearranged form, which is the start here. Its energy against the first, in eV a cell, is -0.89 in r²SCAN+rVV10, -1.07 in RPBE and -0.80 in rev-vdW-DF2. Back bonds broken: 3 Si–N. New ones: 2 Si–N. It has 2 more NH and 1 fewer NH₂. Pairs of tetrahedra that share an edge, which may be unusually reactive: 6, against 5 at first. A real surface needn't have this form. The modified layer is the lowest, in r²SCAN+rVV10 in our DFT code, of those that learned potentials proposed after 3,479 trial structures. A plasma leaves a layer that is less ordered, and often thicker. Its lattice is r²SCAN+rVV10's, from our DFT code. Its free atoms were relaxed in r²SCAN in VASP, to a largest force of 0.03 eV/Å.", "threshold_in_r²SCAN": {"eV": 13.5, "between_eV": [13.36, 13.83], "found": "where the spare energy vanishes, by interpolation", "the_Si_leaves_just_above_it_as": "Si(NH₂)₂", "ratio_to_the_frozen_removal_energy": 1.53}, "the_kicked_atoms": {"about": "In r²SCAN, before the kick. Bonds are judged by distance, up to 1.25 times the covalent radii's sum, but none is counted between a compound's cations, and only one for an H on a non-metal. Bader's charges scatter by about 0.1 e between like atoms.", "kicked_mass_Da": 60.1, "depth_of_the_Si_under_the_highest_atom_Å": 1.98, "bonds_to_the_rest_Å": {"Si–N": [1.72, 1.73]}, "bonds_within_the_group_Å": {"Si–N": [1.7, 1.72], "N–H": [1.01, 1.01, 1.01, 1.02]}, "Bader_charges_e": {"the_kicked_Si": 3.1, "the_whole_group": 1.6, "mean_of_the_atoms_that_hold_it": {"N": -2.15}}, "the_slab's_gap_on_these_k_points_eV": 4.35}, "frozen_removal_energy": {"about": "The energy to take the kicked atoms far away with every atom frozen, theirs and the slab's, as single points on the r²SCAN structure. The slab and the free atoms are each neutral, and each the lowest that a few starting spins led to. The other methods start from r²SCAN's electronic states, and only rVV10 has long-range dispersion. Nothing relaxes, so it's more than a desorption energy.", "eV": {"r²SCAN": 8.83, "r²SCAN+rVV10": 9.19, "PBEsol": 8.9, "RPBE": 7.39, "HSE06": 8.78}, "the_methods": "agree that it costs energy", "spread_eV": 1.79, "spread_%_of_r²SCAN's": 20.3, "moments_in_r²SCAN_μB": {"free Si(NH₂)₂": 0, "the slab that is left": 2.0}}, "trials_in_r²SCAN": [{"kick_eV": 12.66, "outcome": "the Si turned back", "after_fs": 73, "steps_calculated": 49, "highest_rise_of_the_group's_centre_Å": 1.89, "drift_of_the_total_energy_%_of_the_kick": 1.5}, {"kick_eV": 13.36, "outcome": "Si(NH₂)₂ comes clear, but would fall back", "after_fs": 617, "steps_calculated": 475, "highest_rise_of_the_group's_centre_Å": 3.4, "binding_that_remains_eV": 0.09, "spare_eV": -0.16, "gained_by_changes_of_spin_state_eV": 0.03, "drift_of_the_total_energy_%_of_the_kick": 8.0}, {"kick_eV": 13.83, "outcome": "Si(NH₂)₂ leaves", "after_fs": 130, "steps_calculated": 106, "highest_rise_of_the_group's_centre_Å": 3.22, "kinetic_energy_along_the_normal_eV": 0.56, "binding_that_remains_eV": 0.0, "spare_eV": 0.47, "gained_by_changes_of_spin_state_eV": 0.03, "drift_of_the_total_energy_%_of_the_kick": 1.7}, {"kick_eV": 15.82, "outcome": "Si(NH₂)₂ leaves", "after_fs": 62, "steps_calculated": 53, "highest_rise_of_the_group's_centre_Å": 2.83, "kinetic_energy_along_the_normal_eV": 3.62, "binding_that_remains_eV": 0.05, "spare_eV": 3.45, "gained_by_changes_of_spin_state_eV": 0.03, "drift_of_the_total_energy_%_of_the_kick": 1.2}], "the_slowest_flight_that_left": {"about": "In r²SCAN, after the kick of 13.83 eV. The rise, the kinetic energy and the pull are along the normal, for the centre of mass of the kicked atoms with any ligands that hung on them, less any that have broken away. Their moment is that within the PAW spheres, which hold only part of it.", "columns": ["fs", "rise_Å", "kinetic_energy_eV", "the_cell's_potential_energy_eV", "pull_back_eV_per_Å", "moment_μB"], "rows": [[8.11, 0.52, 11.46, 2.16, 7.21, 0.0], [16.86, 1.01, 7.71, 5.16, 7.92, 0.0], [28.86, 1.51, 3.84, 8.21, 7.15, 0.0], [48.36, 2.02, 1.19, 11.32, 2.33, 0.27], [78.3, 2.5, 0.67, 10.04, 0.32, 0.08], [114.73, 3.01, 0.57, 10.87, 0.1, 0.0]], "hardest_pull_eV_per_Å": 8.01, "at_a_rise_of_Å": 0.85, "as_Si(NH₂)₂_comes_clear": {"angle_from_the_normal_deg": 15, "kinetic_energy_of_its_sideways_motion_eV": 0.04, "kinetic_energy_of_its_rotation_and_vibration_eV": 0.96, "kinetic_energy_of_the_slab_eV": 3.05, "largest_move_of_an_atom_of_the_slab_Å": 1.18}}, "tests_of_the_method": {"The frozen removal energy in r²SCAN on a shifted 2×2 mesh": {"eV": 8.83, "difference_eV": 0.0, "difference_%": 0.0}}, "structure": {"about": "In Å, with atoms counted from 0.", "cell": [[10.728, 0.0, 0.0], [0.593, 10.854, 0.0], [0.0, 0.0, 24.1]], "symbols": ["Si", "N", "Si", "N", "N", "N", "N", "Si", "N", "Si", "Si", "N", "N", "Si", "N", "Si", "N", "Si", "Si", "Si", "N", "N", "Si", "N", "N", "N", "H", "H", "H", "H", "H", "H", "H", "H", "H", "H", "H", "H", "H", "N", "Si", "Si", "N", "Si", "N", "Si", "N", "N", "Si", "N", "N", "N", "Si", "Si", "Si", "N", "Si", "Si", "N", "N", "Si", "Si", "N", "N", "N", "Si", "Si", "Si", "Si", "Si", "Si", "N", "N", "Si", "Si", "N", "N", "H", "N", "N", "N", "N", "N", "H", "H", "N", "N", "N", "N", "H", "N", "N", "H", "N", "N", "H", "H", "F", "H", "H", "F", "H", "H", "H", "H", "H", "H", "H", "H"], "positions": [[1.007, 4.578, 2.898], [3.734, 6.919, 3.282], [5.192, 1.868, 3.478], [8.811, 6.255, 3.483], [3.711, 2.662, 3.536], [5.474, 0.144, 3.553], [0.959, 6.191, 3.706], [7.428, 7.49, 3.714], [8.138, 0.096, 3.828], [2.231, 7.385, 3.867], [4.791, 5.75, 3.882], [10.335, 8.554, 4.019], [1.193, 3.546, 4.276], [10.277, 6.88, 4.401], [3.258, 10.443, 4.433], [10.619, 2.415, 4.501], [6.178, 6.616, 4.522], [6.696, 0.455, 4.708], [2.89, 3.427, 4.774], [9.291, 9.658, 4.783], [6.376, 2.136, 4.84], [7.897, 8.588, 4.904], [8.696, 4.95, 4.914], [9.094, 3.269, 4.985], [3.942, 4.813, 5.137], [2.371, 7.853, 5.543], [3.997, 7.335, 2.398], [3.483, 2.948, 2.589], [6.258, 10.457, 2.727], [11.187, 8.916, 3.608], [8.732, 0.884, 3.606], [2.967, 10.382, 3.474], [10.494, 4.26, 2.169], [2.188, 4.547, 2.0], [5.754, 2.33, 2.18], [6.981, 8.052, 2.418], [1.956, 8.568, 3.009], [5.228, 4.858, 2.786], [10.335, 1.802, 3.178], [0.387, 1.114, 5.502], [2.053, 0.786, 5.552], [3.405, 9.257, 5.657], [9.832, 5.944, 5.775], [7.565, 2.967, 5.801], [7.289, 4.7, 5.94], [6.733, 8.991, 6.153], [4.983, 8.884, 6.253], [2.997, 2.173, 5.978], [6.486, 6.211, 6.23], [9.736, 10.283, 6.406], [7.142, 10.669, 6.322], [2.55, 10.386, 6.771], [4.035, 5.011, 6.859], [10.696, -0.018, 6.986], [2.009, 6.985, 7.128], [7.151, 7.628, 7.168], [8.51, 11.171, 7.273], [10.104, 5.609, 7.412], [8.199, 2.056, 7.16], [0.727, 9.523, 8.255], [3.655, 2.266, 7.586], [4.767, 7.957, 7.755], [10.67, 3.993, 7.709], [4.705, 3.603, 7.536], [3.054, 8.0, 8.105], [10.742, 8.158, 8.944], [4.7, 10.652, 9.326], [9.646, 2.605, 8.117], [8.03, -1.078, 10.145], [1.532, 4.163, 8.424], [7.95, 7.213, 8.638], [5.289, 9.058, 9.022], [7.601, 0.069, 8.943], [2.383, 9.574, 8.332], [1.38, 1.333, 9.325], [10.709, 1.239, 8.243], [8.722, 5.746, 8.395], [8.495, 4.938, 8.981], [2.377, -0.139, 9.458], [11.163, 6.903, 7.83], [8.981, 3.086, 9.642], [2.338, 2.628, 8.649], [11.472, 7.722, 10.455], [0.875, 5.598, 10.24], [7.154, 0.914, 9.298], [0.893, 1.617, 10.95], [9.234, -0.409, 11.135], [9.054, 8.364, 9.234], [1.302, 4.689, 10.051], [9.646, 3.575, 10.237], [7.35, 9.256, 11.175], [4.509, 0.897, 8.107], [8.511, 2.375, 10.193], [2.43, 5.29, 7.37], [5.07, 6.29, 7.242], [2.113, 4.576, 10.652], [7.396, 8.324, 11.566], [6.845, 6.88, 9.773], [5.9, 8.768, 9.793], [5.248, 0.599, 7.456], [5.294, 11.135, 10.742], [12.478, 7.572, 10.43], [0.692, 2.583, 11.192], [5.297, 3.74, 8.349], [10.555, 11.105, 10.87], [1.528, 1.218, 11.634], [9.236, -0.591, 12.129], [6.886, 9.903, 11.799], [11.254, 8.358, 11.216]], "held_atoms": [0, 1, 2, 3, 4, 5, 6, 7, 8, 9, 10, 11, 12, 13, 14, 15, 16, 17, 18, 19, 20, 21, 22, 23, 24, 25, 26, 27, 28, 29, 30, 31, 32, 33, 34, 35, 36, 37, 38], "kicked_atoms": [68, 86, 104, 106, 90, 96, 107], "direction_of_the_kick": [0, 0, 1], "moves_of_over_0.2_Å_by_the_end_of_the_trial_at_13.83_eV": {"N 44": [-0.12, 0.04, -0.17], "N 49": [0.16, 0.13, -0.16], "Si 56": [0.15, 0.14, -0.24], "Si 68": [-0.2, -0.15, 3.26], "N 72": [0.33, -0.56, -0.39], "H 83": [0.26, 0.09, 0.22], "H 84": [0.46, -1.08, 0.17], "N 86": [0.03, -0.34, 2.88], "N 88": [0.19, 0.09, 0.1], "N 90": [0.46, -0.66, 3.52], "H 92": [-0.18, 0.04, -0.08], "H 95": [0.15, -0.12, 0.07], "H 96": [-0.45, -0.27, 3.09], "F 97": [0.04, 0.19, 0.1], "H 99": [0.06, 0.23, 0.15], "F 100": [0.08, -0.15, 0.12], "H 101": [-0.08, 0.2, 0.36], "H 102": [-0.04, -0.05, 0.21], "H 104": [-0.08, -0.41, 2.59], "H 106": [0.47, -0.56, 2.72], "H 107": [1.37, -1.4, 3.81], "H 108": [-0.35, -0.14, 0.16]}}, "run_times": ["r²SCAN relaxation in VASP (109 atoms): 381 s on 32 vCPUs (AMD EPYC).", "single point in VASP (r²SCAN), 7 runs (102 to 109 atoms): 45 to 412 s each on 32 vCPUs (AMD EPYC, Intel Xeon).", "single points of a free atom or molecule in VASP, in several spin states (r²SCAN), 4 runs (7 atoms): 58 to 104 s each on 16 vCPUs (AMD EPYC, Intel Xeon).", "a leg of a r²SCAN trajectory in VASP, 7 runs (109 atoms): 199 to 4,573 s each on 32 vCPUs (AMD EPYC, Intel Xeon).", "single points in VASP (r²SCAN, r²SCAN+rVV10, PBEsol, RPBE), 2 runs (102 to 109 atoms): 102 to 225 s each on 32 vCPUs (AMD EPYC, Intel Xeon).", "single points of a free atom or molecule in VASP, in several spin states (r²SCAN, r²SCAN+rVV10, PBEsol, RPBE) (7 atoms): 63 s on 16 vCPUs (Intel Xeon).", "r²SCAN single point in VASP, with Bader's charges by critic2 (109 atoms): 98 s on 32 vCPUs (AMD EPYC).", "single points in VASP (r²SCAN, HSE06), 2 runs (102 to 109 atoms): 273 to 441 s each on 32 vCPUs (AMD EPYC).", "single points of a free atom or molecule in VASP, in several spin states (r²SCAN, HSE06) (7 atoms): 67 s on 16 vCPUs (AMD EPYC)."]}